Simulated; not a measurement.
{"material": "amorphous SiO₂", "defect": "Mn in place of Si", "method": "These results are calculated by density functional theory, in the hybrid HSE06 unless a key names another functional. The film is modelled by 6 periodic cells, with no surface, which were chosen from 12 for a low energy, a wide gap and few dangling bonds. First the learned potential PET-MAD-S 1.6 quenched them from the melt at about 80 K/ps, with springs to keep hot anions from pairing. r²SCAN then aged each by keeping whichever of over 100 local disturbances lowered it, and r²SCAN+rVV10 relaxed it to zero stress. Plain r²SCAN then relaxed its atoms once more. Each site is a random Si atom of a cell. The film only relaxes about the defect, and isn't melted or annealed with it, so an impurity that was there during growth may be bonded otherwise. Our plane-wave PAW DFT code relaxed each charge at fixed volume and spin, first in r²SCAN (500 eV) from distorted starts and from the neighbouring charges' structures, and then in HSE06 (450 eV) from the best of those, at the k-point (¼, ¼, ¼), with Γ too for the band edges. Spin–orbit coupling and zero-point motion are left out. Charged cells have Kumagai and Oba's correction, and vertical levels that of Gake et al., both in our own code, with the film's dielectric constants from perturbation theory in r²SCAN, at Γ in one to three of its cells.", "known_error": "In our tests, mostly on vacancies, H and main-group guests in oxides and nitrides, a site's thermodynamic level in HSE06 moved by 0.05 eV in VASP at the same structures (root mean square), by 0.2 in a cell four times as large, and by 0.2 with 60% more starts, which moved a mean of six sites by 0.1. Most hardly moved, and a few by 1 eV or more. Those starts moved HSE06's vertical levels by 0.4 eV, and formation energies in both HSE06 and r²SCAN by 0.2, apart from two sites in Si₃N₄. Where we compared them, HSE06's gaps of such cells lay from about 1.5 eV under measured ones (SiO₂ and AlN) to about 1 over (Nb₂O₅), so whether a level near an edge is in a real film's gap isn't settled.", "check_against_measurements": "In HSE06, eleven vertical levels in amorphous oxides were 0.9 eV from measured absorption, photoemission and detrapping energies (root mean square), which misses our bar of 0.6, though an absorption also has the attraction that these leave out. The error in a change was 1.2 eV, against 2.1 for predicting none. HSE06's thermodynamic levels in two silicate glasses failed against redox potentials in melts: under 80% of pairs were in order, and changes were worse than predicting none. A melt compensates each charge and these cells don't, and the errors follow the defect's charge, by about 1 eV for each unit.", "warnings": ["Some of these results are doubtful; see the notes after them."], "definitions": "A level is the Fermi level at which two relaxed charges are equal in energy, whatever barrier lies between them. A vertical level keeps the atoms of its first charge, and has no attraction between electron and hole. Each method's edges are its own highest filled and lowest empty levels of the same cell with nothing added. They can be tail states, and they and the film's own traps can lie on the miscoordinated atoms that a fast quench leaves. U is the level at which a charge gains an electron less that at which it loses one. It is given only at sites where every carrier is on or beside the defect, and the spin on the Mn changes in both steps with no bond between anions made or broken, so its mean needn't be the difference of the mean levels. A carrier counts as spread if under about half of it lies in a sphere of 15 atoms' volume. So small a cell can't hold a shallow, hydrogen-like state. A state with no unpaired electron is spin-restricted. Each method has its own state of each charge, which is the lowest that it found, except that one with a spread carrier has to be 0.7 eV lower to count, and one with a carrier trapped elsewhere 0.5 eV. Charges that weren't tried can be lower, as the film itself can trap further carriers. A bond is any contact within 0.45 Å of the covalent radii's sum that no third atom bridges at over 80°. Formation energies have the Fermi level at the method's own valence edge, and exchange atoms with δ-Mn and Si. They leave out what the glass itself gained, where undoing the defect shows a gain. If the Mn held all the change, its formal valence would be the charge plus 4. An atom's spin or share is that in its Voronoi cell.", "charges_tried": ["+1", "0", "−1", "−2"], "site": "6 of 6", "place_angstrom": [-0.3, 0.79, 10.53], "bonds_of_the_Si_that_was_there_in_r2scan": "O at 1.60, O at 1.61, O at 1.61, O at 1.61 Å", "the_host_cells_atoms_by_number_of_bonds_in_r2scan": {"O": {"2": 72}, "Si": {"4": 36}}, "structure_before_relaxing_made_from_the_r2scan_host": {"lattice_angstrom": [[11.895, -0.315, -0.535], [-0.315, 11.763, -0.245], [-0.535, -0.245, 11.568]], "positions_angstrom": {"O1": [7.01, 2.31, 7.44], "O2": [3.79, 7.68, 5.48], "O3": [6.27, 6.72, 5.61], "O4": [5.13, 6.77, 0.76], "O5": [3.93, 9.84, 2.13], "O6": [6.2, 2.15, 0.77], "O7": [4.77, 0.91, 2.58], "O8": [8.99, 0.63, 6.83], "O9": [10.83, 5.07, 5.82], "O10": [11.4, 1.51, 8.77], "O11": [4.18, 3.23, 3.4], "O12": [0.66, 2.2, 5.0], "O13": [10.05, 10.08, 6.47], "O14": [0.04, 6.63, 8.41], "O15": [2.13, 10.5, 0.28], "O16": [8.41, 5.44, 6.81], "O17": [2.08, 1.24, 6.97], "O18": [3.14, 10.77, 6.29], "O19": [2.69, 3.73, 0.5], "O20": [10.22, 3.77, 8.01], "O21": [8.09, 3.7, -0.16], "O22": [11.34, 9.87, 0.41], "O23": [8.19, 1.07, -0.55], "O24": [7.39, 6.51, 1.95], "O25": [7.14, 1.1, 5.07], "O26": [2.71, 5.65, 10.67], "O27": [1.07, 5.8, 0.58], "O28": [11.13, 7.71, 5.82], "O29": [10.66, 0.18, 4.89], "O30": [2.34, 1.82, 2.39], "O31": [4.39, 5.68, 4.0], "O32": [10.57, 6.44, 10.13], "O33": [2.72, 7.92, 7.86], "O34": [10.15, 0.17, 10.63], "O35": [3.76, 1.35, 0.21], "O36": [8.92, 3.07, 5.81], "O37": [5.31, 3.92, 5.64], "O38": [3.78, 5.61, 7.1], "O39": [8.96, 4.37, 2.26], "O40": [5.44, 11.28, 0.52], "O41": [9.53, -0.34, 1.28], "O42": [0.64, 4.11, 9.96], "O43": [2.88, 8.02, 0.55], "O44": [6.59, 4.36, 3.34], "O45": [10.07, 8.13, 8.19], "O46": [5.7, 10.63, 5.77], "O47": [10.46, 4.79, 0.2], "O48": [4.04, 7.93, 10.1], "O49": [5.84, 2.22, 9.77], "O50": [2.49, 10.02, 9.41], "O51": [0.55, 3.34, 7.46], "O52": [8.44, 6.0, 4.28], "O53": [2.68, 3.6, 5.96], "O54": [6.37, 9.0, 1.28], "O55": [4.45, 3.1, 7.88], "O56": [3.46, 1.0, 4.77], "O57": [0.42, 8.62, 10.13], "O58": [10.0, 2.28, 0.91], "O59": [5.52, 7.82, 3.32], "O60": [1.1, 1.72, 0.12], "O61": [11.25, 7.17, 1.14], "O62": [8.12, 10.59, 4.76], "O63": [6.15, 10.86, 3.13], "O64": [8.51, 7.96, 6.07], "O65": [1.36, 9.08, 2.39], "O66": [5.13, 0.51, 7.88], "O67": [4.7, 9.65, 8.07], "O68": [0.16, 11.23, 9.79], "O69": [-0.16, 0.5, 3.05], "O70": [0.94, 11.39, 4.85], "O71": [10.65, 9.41, 2.6], "O72": [1.41, 6.48, 6.14], "Si73": [6.69, 2.12, 11.11], "Si74": [2.58, 0.16, 5.86], "Si75": [11.22, 7.31, 8.96], "Si76": [-0.22, 8.99, 2.05], "Si77": [2.59, 9.38, 1.37], "Si78": [11.45, 6.03, 0.0], "Si79": [4.05, 4.07, 6.67], "Si80": [5.48, 10.26, 1.8], "Si81": [9.93, 8.48, 6.62], "Si82": [5.12, 0.99, 1.01], "Si83": [1.14, 10.05, 10.3], "Si84": [6.65, 11.24, 4.6], "Si85": [9.39, 3.79, 0.82], "Si86": [8.01, 1.81, 6.27], "Si87": [10.57, 10.74, 1.59], "Si88": [7.88, 6.53, 5.71], "Si89": [9.61, 0.86, 0.18], "Si90": [4.62, 10.83, 6.95], "Si91": [1.51, 4.69, 11.2], "Si92": [9.32, 11.23, 5.64], "Si93": [5.01, 7.03, 4.63], "Si94": [6.11, 7.49, 1.82], "Si95": [2.91, 6.91, 6.63], "Si96": [7.85, 5.31, 2.94], "Si97": [2.47, 2.16, 0.8], "Si98": [-0.25, 3.35, 8.85], "Si99": [0.13, 0.71, 4.62], "Si100": [1.46, 2.62, 6.36], "Si101": [9.59, 4.33, 6.61], "Si102": [5.17, 4.27, 4.07], "Si103": [5.61, 2.02, 8.21], "Si104": [3.52, 8.88, 8.88], "Si105": [3.64, 1.73, 3.36], "Si106": [3.45, 6.96, 11.27], "Si107": [-0.07, 6.61, 6.78], "Mn108": [-0.3, 0.79, 10.53]}}, "gap_in_hse06_ev": 7.48, "gap_in_r2scan_ev": 6.37, "levels": [{"charges": "+1/0", "above_valence_edge_in_hse06_ev": 1.34, "below_conduction_edge_in_hse06_ev": 6.15, "above_valence_edge_in_r2scan_ev": 1.05}, {"charges": "0/−1", "above_valence_edge_in_hse06_ev": 3.27, "below_conduction_edge_in_hse06_ev": 4.21, "above_valence_edge_in_r2scan_ev": 2.94}, {"charges": "−1/−2", "above_valence_edge_in_hse06_ev": 6.18, "below_conduction_edge_in_hse06_ev": 1.31, "above_valence_edge_in_r2scan_ev": 5.6}], "vertical_levels": [{"from_charge": "+1", "to_charge": "0", "above_valence_edge_in_hse06_ev": 2.73, "below_conduction_edge_in_hse06_ev": 4.75}, {"from_charge": "0", "to_charge": "+1", "above_valence_edge_in_hse06_ev": 0.08, "below_conduction_edge_in_hse06_ev": 7.4}, {"from_charge": "0", "to_charge": "−1", "above_valence_edge_in_hse06_ev": 4.8, "below_conduction_edge_in_hse06_ev": 2.68}, {"from_charge": "−1", "to_charge": "0", "above_valence_edge_in_hse06_ev": 1.87, "below_conduction_edge_in_hse06_ev": 5.62}, {"from_charge": "−1", "to_charge": "−2", "above_valence_edge_in_hse06_ev": 7.87, "below_conduction_edge_in_hse06_ev": -0.38, "notes_on_hse06": ["Here it lies within the conduction band."]}, {"from_charge": "−2", "to_charge": "−1", "above_valence_edge_in_hse06_ev": 4.55, "below_conduction_edge_in_hse06_ev": 2.93}], "u_by_charge_in_hse06_ev": {"0": 1.93, "−1": 2.91}, "states_in_hse06": [{"charge": "+1", "unpaired_electrons": 2, "carriers": "on or beside the defect", "lowest_of_the_charges_tried_at_fermi_levels": "below 1.34 eV", "formation_energy_in_r2scan_ev": 4.08, "correction_included_in_hse06_ev": 0.46, "bonds_of_the_added_Mn": "O at 1.66, O at 1.66, O at 1.67, O at 1.67 Å", "atoms_with_most_spin": [{"atom": "Mn108", "spin": 1.75}, {"atom": "O60", "spin": 0.12, "from_the_added_atom_angstrom": 1.7, "bonds": "Si at 1.65, Mn at 1.67 Å"}], "unpaired_electrons_tried_in_either_method": [0, 2], "starts": {"HSE06": 1, "r²SCAN": 10}, "largest_force_ev_per_angstrom": 0.012}, {"charge": "0", "unpaired_electrons": 3, "carriers": "on or beside the defect", "lowest_of_the_charges_tried_at_fermi_levels": "above 1.34 eV and below 3.27 eV", "formation_energy_in_r2scan_ev": 5.14, "bonds_of_the_added_Mn": "O at 1.72, O at 1.72, O at 1.75, O at 1.76 Å", "atoms_with_most_spin": [{"atom": "Mn108", "spin": 2.68}], "unpaired_electrons_tried_in_either_method": [1, 3], "starts": {"HSE06": 1, "r²SCAN": 10}, "largest_force_ev_per_angstrom": 0.017, "relaxed_positions_of_atoms_that_moved_over_0.15_angstrom": {"O6": [5.93, 2.21, 0.73], "O19": [2.54, 3.62, 0.49], "O21": [7.98, 3.72, 0.0], "O23": [8.0, 1.08, -0.27], "O34": [9.85, 0.29, 10.54], "O35": [3.58, 1.24, 0.23], "O48": [4.14, 7.74, 10.04], "O50": [2.7, 9.9, 9.51], "O60": [0.9, 1.56, 0.3], "O68": [0.43, 11.2, 9.68], "Si73": [6.56, 2.17, 11.22], "Si83": [1.3, 9.99, 10.29], "Si97": [2.33, 2.07, 0.85], "Si104": [3.65, 8.77, 8.87], "Mn108": [-0.41, 0.65, 10.48]}}, {"charge": "−1", "unpaired_electrons": 4, "carriers": "on or beside the defect", "lowest_of_the_charges_tried_at_fermi_levels": "above 3.27 eV and below 6.18 eV", "formation_energy_in_r2scan_ev": 8.07, "correction_included_in_hse06_ev": 0.35, "bonds_of_the_added_Mn": "O at 1.81, O at 1.83, O at 1.85, O at 1.86 Å", "atoms_with_most_spin": [{"atom": "Mn108", "spin": 3.65}], "unpaired_electrons_tried_in_either_method": [0, 2, 4], "starts": {"HSE06": 1, "r²SCAN": 16}, "largest_force_ev_per_angstrom": 0.011, "relaxed_positions_of_atoms_that_moved_over_0.15_angstrom": {"O6": [5.84, 2.21, 0.73], "O7": [4.66, 0.78, 2.62], "O10": [11.42, 1.48, 8.4], "O11": [4.4, 3.11, 3.46], "O18": [3.17, 10.82, 6.45], "O19": [2.39, 3.54, 0.53], "O21": [7.91, 3.74, 0.1], "O23": [7.98, 1.11, -0.11], "O26": [2.68, 5.45, 10.8], "O30": [2.32, 1.89, 2.59], "O34": [9.77, 0.56, 10.42], "O35": [3.5, 1.2, 0.32], "O39": [9.08, 4.52, 2.34], "O41": [9.7, -0.25, 1.28], "O47": [10.29, 4.88, 0.08], "O48": [4.1, 7.64, 10.02], "O50": [2.77, 9.88, 9.54], "O51": [0.68, 3.57, 7.43], "O52": [8.46, 6.18, 4.29], "O57": [0.57, 8.6, 10.05], "O58": [9.96, 2.4, 1.0], "O60": [0.83, 1.34, 0.51], "O66": [5.25, 0.46, 8.04], "O67": [4.83, 9.53, 8.06], "O68": [0.54, 11.24, 9.62], "O69": [-0.01, 0.46, 3.13], "O70": [0.97, 11.4, 5.02], "Si73": [6.53, 2.17, 11.29], "Si74": [2.61, 0.2, 6.0], "Si82": [4.91, 0.93, 1.03], "Si83": [1.33, 10.04, 10.26], "Si89": [9.56, 1.0, 0.23], "Si91": [1.38, 4.55, 11.24], "Si97": [2.2, 1.98, 0.96], "Si104": [3.65, 8.73, 8.88], "Si106": [3.46, 6.79, 11.27], "Mn108": [-0.4, 0.67, 10.42]}}, {"charge": "−2", "unpaired_electrons": 5, "carriers": "on or beside the defect", "lowest_of_the_charges_tried_at_fermi_levels": "above 6.18 eV", "formation_energy_in_r2scan_ev": 13.67, "correction_included_in_hse06_ev": 1.54, "bonds_of_the_added_Mn": "O at 1.96, O at 1.98, O at 1.99, O at 2.03 Å", "atoms_with_most_spin": [{"atom": "Mn108", "spin": 4.61}], "unpaired_electrons_tried_in_either_method": [1, 3, 5], "starts": {"HSE06": 1, "r²SCAN": 15}, "largest_force_ev_per_angstrom": 0.024, "relaxed_positions_of_atoms_that_moved_over_0.15_angstrom": {"O4": [5.23, 6.66, 0.71], "O6": [5.61, 2.25, 0.64], "O7": [4.54, 0.78, 2.58], "O9": [10.78, 5.11, 5.66], "O10": [11.42, 1.56, 8.34], "O11": [4.46, 3.08, 3.5], "O15": [2.12, 10.33, 0.28], "O17": [2.15, 1.36, 7.1], "O18": [3.17, 10.84, 6.45], "O19": [2.47, 3.64, 0.55], "O20": [10.25, 3.9, 7.9], "O21": [7.82, 3.72, 0.17], "O23": [7.8, 1.08, 0.23], "O26": [2.67, 5.51, 10.77], "O30": [2.27, 2.03, 2.61], "O34": [9.43, 0.24, 10.51], "O35": [3.3, 1.19, 0.32], "O37": [5.44, 3.98, 5.72], "O39": [9.07, 4.54, 2.33], "O40": [5.2, 11.28, 0.51], "O41": [9.63, -0.25, 1.5], "O43": [3.02, 7.92, 0.61], "O44": [6.71, 4.48, 3.41], "O45": [10.23, 8.21, 8.2], "O47": [10.25, 4.83, 0.07], "O48": [4.11, 7.67, 10.02], "O49": [6.07, 2.2, 9.82], "O50": [2.71, 9.86, 9.55], "O51": [0.73, 3.67, 7.42], "O52": [8.48, 6.23, 4.26], "O53": [2.83, 3.54, 5.92], "O57": [0.64, 8.36, 10.14], "O60": [0.66, 1.66, 0.5], "O61": [11.09, 7.17, 1.04], "O65": [1.31, 8.88, 2.33], "O66": [5.25, 0.48, 8.02], "O68": [0.3, 10.92, 9.55], "O69": [0.05, 0.41, 3.16], "O70": [0.93, 11.41, 5.11], "Si73": [6.44, 2.14, 11.38], "Si74": [2.59, 0.22, 6.03], "Si78": [11.32, 6.01, -0.09], "Si82": [4.74, 0.94, 0.98], "Si83": [1.23, 9.91, 10.25], "Si89": [9.42, 0.89, 0.33], "Si91": [1.38, 4.61, 11.24], "Si96": [7.93, 5.46, 2.96], "Si97": [2.07, 2.1, 0.96], "Si104": [3.63, 8.74, 8.89], "Si106": [3.49, 6.81, 11.26], "Mn108": [-0.61, 0.58, 10.37]}}], "notes_on_the_results": {"warnings": ["HSE06 often shares a hole between two O in silica, as at five of our six sites of Al there, where spin resonance finds it on one."]}}